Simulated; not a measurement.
{"film": "amorphous In–Zn oxide (In:Zn = 2:1)", "defect": "an oxygen vacancy", "method": "Plane-wave PAW DFT in VASP 6.6.1, with the potentials In_d, Ga_d_GW, Zn, O and H, at 450 eV, in a periodic amorphous cell of about 72 metal atoms, made self-consistent at the one k-point (¼, ¼, ¼). Each run begins with a rough one in PBEsol, which in a charged cell gives a BRMIX warning, as it starts from neutral atoms. Every run is a single point at a structure that r²SCAN relaxed in our DFT code, in a cell that a learned potential had quenched. A defect's structure is a minimum from a search about one site. It needn't be the lowest there, nor its charge the stable one. The cell has one defect for about 100 O, and a uniform background cancels any charge. Its O are matched to the perfect film's by the least movement, which also names any vacant site, and a distance from the defect is from the nearest of that site and its H. r²SCAN and LAK are meta-GGAs, and HSE06 is a screened hybrid. A shift is a core electron's binding energy, as XPS sees it, less its element's mean in the perfect cell. An initial-state shift has no hole, and is that of the depth of r²SCAN's 1s level, for the metals too. A shift with the hole comes from the cost in total energy of taking an electron from one atom's O 1s, In 3d, Ga 2p or Zn 2p shell and out of the cell, while the valence electrons relax, without spin, and the atoms and the other core electrons are held. That cost less the 1s level's depth is set against its mean over eight O, or two atoms of that metal, drawn at random from the perfect cell, and the difference is added to the initial-state shift. A defect's cell is aligned with the perfect one on the levels of the half of the atoms that lie furthest from the defect. The atoms described are any hydroxyl's O, the nearest metal to any H on metal and, where electrons are trapped, the nearby metal or pair of metals whose spheres gain most s electrons in r²SCAN. Beside an H, those must also match the metals that hold the electrons in our DFT code. If that leaves no O or no metal, the most changed one is added, which is that within 4 Å whose 1s level the defect moves most, up or down. In, Ga and Zn count as bonded to O within 2.65, 2.35 and 2.5 Å, and to H within 2.45, 2.2 and 2.25, and H to O within 1.3.", "film's_making": "The film is modelled by 8 cubic, periodic and stoichiometric cells of 168 atoms, with no surface and no hydrogen of their own. A learned potential cooled each from a melt, at 30 K/ps from 1,900 to 700 K, at no pressure. Most compositions were cooled more slowly, but those like this one then tend to crystallise. r²SCAN relaxed the cells to zero pressure, though a cube keeps a shear stress of about 1 GPa, and aged them: it put a vacancy (neutral, and +2) or a proton at each O, or a hydride beside each metal atom, relaxed, undid that and relaxed again, and kept any form that was over 0.04 eV lower with no O–O or metal–metal bond. A wider search can still find lower ones. A sputtered or ALD film isn't made so, and its structure may differ.", "known_errors": "An initial-state shift can have the wrong sign beside a defect: in our first 450 or so defects, r²SCAN's hole added 0.4 to 1.0 eV at a hydroxyl, and took 0.3 to 1.0 eV from a metal with trapped electrons, 0.2 ± 0.1 from a hydride's metal and 0.1 ± 0.2 from an O beside a vacancy. Beside a charged defect that was alone, with no free carriers, the shifts would be roughly 0.2 eV higher for each positive charge and lower for each negative one, which can be 100% of them, and that isn't added. The few drawn atoms leave the zero of the shifts with a hole unsure by about 0.04 eV, or 8% of a shift of 0.5 eV. In five defects' cells, a cutoff of 600 eV or four k-points moved r²SCAN's shifts by at most 0.01 eV, or 2% of their mean size. Between gases, such shifts were within about 5% of those of PySCF with all electrons, though each metal had only two or three gases. No larger cell was tried, and no second code has repeated a film.", "lab_check": "Against hydroxyls' measured O 1s shifts in eight crystalline hydroxides and oxyhydroxides, r²SCAN's were 14% (0.16 eV) off on average, mostly too small, which passes our bar of 25%. LAK's and HSE06's were 12% off. In amorphous InGaZnO₄, ZnGa₂O₄ and ZnAl₂O₄, seven separations of O 1s from a metal's line, less the same in that metal's own oxide, were 92% (0.23 eV) off in r²SCAN, which misses that bar, though the sources themselves scatter by 0.1 to 0.3 eV. The shifts of metal–metal bonds in GaSe and InSe had the right sign and were 33% too small, but are too few for a test. No shift at a vacancy or a hydride was checked.", "series": "XPS shifts: oxygen vacancies in amorphous In–Zn oxide (In:Zn = 2:1)", "cell": {"name": "cell 1, site 108", "atoms_with_no_defect": "In48 Zn24 O96", "side_Å": 13.05, "film's_density_g/cm³": 6.48}, "charge": "+2", "metals_about_the_vacant_site_in_the_perfect_film": "InZn3", "atoms_within_4_Å_of_the_defect_or_described_below,_by_their_numbers_in_this_cell,_xyz_in_Å": "the vacant site: 0.00 0.00 0.00; O 164: 0.99 -1.59 0.04; Zn 66: -0.76 -1.62 0.88; Zn 56: 1.36 -0.27 -1.43; Zn 65: 0.76 0.93 1.93; O 97: -0.53 -0.32 2.41; O 120: -2.22 -1.05 -0.47; In 34: -2.48 0.95 -0.09; O 115: -0.46 -0.84 -2.80; O 143: 3.12 0.41 -0.29; O 103: -1.56 2.72 0.48; O 125: 1.29 1.48 -2.59; O 149: 1.60 2.46 1.42; In 30: 2.95 -1.19 1.01; O 96: -1.97 1.71 -2.20; O 160: 2.14 -0.28 2.65; Zn 70: -0.58 1.01 -3.40; O 166: -3.24 0.88 1.92; O 150: -2.09 -2.80 1.71; Zn 68: 0.23 3.77 1.02; O 118: 2.52 -1.19 -2.77; In 31: -2.50 -1.41 -2.70; Zn 71: -1.31 3.45 -1.42", "atoms": [{"line": "O 1s of atom 120", "is": "the most changed O within 4 Å", "neighbours_(and_how_many_O_each_metal_has)": "Zn at 2.05 Å (4 O), In at 2.05 Å (5 O), Zn at 2.07 Å (4 O), In at 2.28 Å (5 O)", "from_the_defect_Å": 2.5, "in_the_perfect_film": "Zn at 1.97 Å (4 O), In at 2.05 Å (6 O), In at 2.15 Å (5 O), Zn at 2.30 Å (5 O)", "moved_from_there_Å": 0.65, "initial-state_shift_in_r²SCAN_eV": 0.33, "of_which_the_change_from_the_perfect_film_eV": 0.7, "shift_with_the_hole_eV": {"r²SCAN": 0.26, "LAK": 0.25, "HSE06": 0.27}}, {"line": "Zn 2p of atom 65", "is": "the most changed metal within 4 Å", "neighbours": "O at 1.81, 1.86 and 1.98 Å; nearest metal Zn at 2.86 Å", "from_the_defect_Å": 2.28, "in_the_perfect_film": "O at 1.88, 1.97, 2.01 and 2.03 Å; nearest metal Zn at 2.84 Å", "moved_from_there_Å": 0.26, "initial-state_shift_in_r²SCAN_eV": 1.1, "of_which_the_change_from_the_perfect_film_eV": 1.19, "shift_with_the_hole_eV": {"r²SCAN": 0.72, "LAK": 0.72, "HSE06": 0.75}}], "other_atoms_within_4_Å": {"columns": "the atom (and its neighbours), its distance from the defect in Å, its initial-state shift in r²SCAN, and the change in that from the perfect film, in eV", "rows": ["O 164 (In2Zn2) 1.87 0.38 0.18", "Zn 66 (4 O) 1.99 0.20 0.26", "Zn 56 (5 O, was 4 O) 2.00 0.36 0.05", "O 97 (InZn3) 2.49 0.37 0.61", "In 34 (5 O, was 6 O) 2.66 0.01 0.41", "O 115 (In2Zn2, was In2Zn) 2.96 0.01 0.37", "O 143 (In2Zn2) 3.16 0.14 -0.10", "O 103 (In2Zn2) 3.17 0.01 0.23", "O 125 (InZn3, was In2Zn3) 3.25 0.29 -0.06", "O 149 (InZn2) 3.26 0.03 0.44", "In 30 (5 O) 3.34 -0.17 -0.03", "O 96 (In2Zn2) 3.41 0.22 0.18", "O 160 (In2Zn2) 3.42 0.02 0.36", "Zn 70 (4 O) 3.59 0.04 0.06", "O 166 (In3) 3.87 -0.28 0.21", "O 150 (InZn3) 3.89 0.06 -0.11", "Zn 68 (5 O) 3.92 -0.47 0.14", "O 118 (In3Zn) 3.93 -0.14 -0.02", "In 31 (5 O) 3.94 0.32 0.30", "Zn 71 (4 O) 3.96 0.16 0.09"]}, "initial-state_shifts_in_r²SCAN_of_the_cell's_95_O": {"mean_change_from_the_perfect_film_of_the_13_within_4_Å_eV": 0.23, "greatest_eV": {"here": 0.7, "at_the_same_sites_in_the_perfect_film": 0.78}, "number_over_+0.8_eV": {"here": 0, "at_the_same_sites_in_the_perfect_film": 0}}, "rough_addition_to_the_shifts_beside_the_defect_if_it_were_alone,_with_no_background_or_free_carriers,_as_a_point_charge_in_the_film's_calculated_static_permittivity_eV": 0.36, "mean_seconds_for_one_hole_on_16_vCPUs,_with_the_last_two_starting_from_r²SCAN's_orbitals": {"the start in PBEsol": 258, "r²SCAN": 575, "LAK": 630, "HSE06": 2697}, "run_times": ["r²SCAN ground state, with core levels and field gradients, in VASP, 2 runs (167 to 168 atoms): 677 to 1,204 s each on 16 vCPUs (AMD EPYC, Intel Xeon).", "single points with a core hole in r²SCAN, then LAK, then HSE06, in VASP, 2 runs (167 atoms): 4,131 to 4,191 s each on 16 vCPUs (AMD EPYC).", "LAK ground state, with core levels and field gradients, in VASP (167 atoms): 1,004 s on 16 vCPUs (AMD EPYC).", "HSE06 ground state, with core levels and field gradients, in VASP (167 atoms): 3,984 s on 16 vCPUs (Intel Xeon)."]}